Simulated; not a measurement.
{"formula": "YInO3", "space_group": "P6_3cm", "property": "point defect", "of": {"defect": "Sn on In's site"}, "method": {"name": "DD-RSH-CAM supercell at one k-point, with the atoms relaxed from where r²SCAN left them after a search in PBEsol, and corrected for its size, with r²SCAN's changes of energy in a larger supercell of 210 atoms", "program": "VASP 6.6.1, with our DFT code for the band gap and the permittivities, and pydefect 0.10.1 for the correction", "known_error": "Seventeen donors' levels were 0.19 eV from measured ones on average, but the six deeper than 0.1 eV were 0.4 off and the worst 1.7; those tests had no larger supercell and no relaxation in the hybrid."}, "notes": ["Charges from +1 to −1 were calculated, in a supercell of 90 atoms whose images lie 10.9 Å apart. There, at one mean-value k-point, away from Γ, VASP relaxed 14 defect structures with PBEsol, and then, with r²SCAN, the best at each charge that the defect held. A relaxation stops, often at its first step in the second functional, once it is predicted to gain under 4 meV more in the first or 8 meV in the second, and that gain is counted. One that runs out of steps may have up to 50 meV left. The size correction (after Kumagai and Oba) uses a static permittivity of 12.5 to 12.7 by axis.", "The remaining notes are on the crystal's structure and ground state.", "The gap in r²SCAN is typically 20 to 30% too narrow, by our tests."], "caution": "Some of these results are doubtful; see the notes after them.", "structure": {"cell": {"a": 6.288, "c": 12.27}, "sites": [["Y", "2a", 0, 0, 0], ["Y", "4b", "1/3", "2/3", 0.0356], ["In", "6c", 0.3334, 0, 0.2702], ["O", "2a", 0, 0, 0.3022], ["O", "4b", "1/3", "2/3", 0.2422], ["O", "6c", 0.3059, 0, 0.0991], ["O", "6c", 0.3622, 0, 0.4397]], "relaxed_in": "r²SCAN", "starting_structure": "a measured one from the Crystallography Open Database"}, "values": {"stable_charges": null, "transition_levels": null}, "ground_state": {"method": "r²SCAN", "program": "our DFT code", "energy_above_hull_meV_per_atom": 4, "magnetic_order": "none"}, "notes_on_the_results": {"notes": ["VASP then relaxed the perfect cell and two of the defect's structures in DD-RSH-CAM, on the same lattice. The perfect cell's atoms moved by up to 0.02 Å, which gained 0.05 eV, and the defect's structures were given the same moves beforehand. The valence-band top is the perfect cell's highest level, moved by r²SCAN's step from its k-point to the true top. The gap of 4.77 eV is DD-RSH-CAM's by our DFT code on r²SCAN's structure, plus the 0.04 eV by which relaxing widened it at the cell's k-point. DD-RSH-CAM's share of exact exchange falls from 100% at short range to 25% at long range, which is the inverse of the crystal's electronic permittivity, and is half way between at 0.3 Å.", "With r²SCAN, VASP also relaxed the states that are stable or nearly so in a larger supercell, of 210 atoms whose images lie 13.8 Å apart, and corrected them likewise. That changed their energies by +0.01 eV at +1. DD-RSH-CAM wasn't run in that cell, and its energies at those charges are given the same changes.", "Its levels in DD-RSH-CAM aren't settled, since at a charge of 0 a carrier has a wide orbital, which in so small a cell gains up to 0.4 eV too much by exchange with itself.", "Counting from the valence-band top, the study from r²SCAN's energies, in HSE06's gap of 3.6 eV, has (+1/0) not settled.", "These further numbers aren't settled. By DD-RSH-CAM's own states, at +1 and 0, (+1/0) lies 0.23 eV below the conduction-band bottom. The energy of an electron in a wide orbital depends on the cell. At its one k-point, the perfect crystal's lowest empty level lies 0.46 eV above the conduction-band bottom, and the electron gains up to 0.41 eV by exchange with itself.", "The remaining notes are on the crystal's structure and ground state.", "Learned potentials relaxed some other structures of this formula and put them higher, and DFT didn't calculate them, so one may still be lower."]}, "run_times": {"this_property": ["Our DFT code, r²SCAN DFPT permittivity and Born charges with their ground state (30 atoms, 75 k-points, further k-points of its own for the field's response): 63 s on 4 vCPUs (AMD EPYC 9R45).", "Our DFT code, RPA@r²SCAN dielectric matrix at one q-point with its ground state (30 atoms, 4 k-points, 1,753 empty bands, 150 eV screening cutoff): 55 s on 16 vCPUs (AMD EPYC).", "Our DFT code, DD-RSH-CAM single point (30 atoms, 32 k-points): 67 s on 16 vCPUs (AMD EPYC).", "Our DFT code, DD-RSH-CAM's screened stand-in single point with band energies (30 atoms, 32 k-points, bands at 3 k-points): 1.9 min on 16 vCPUs (AMD EPYC).", "Our DFT code, r²SCAN single point (30 atoms, 32 k-points): 22 s on 4 vCPUs (Intel Xeon 6975P-C).", "Our DFT code, HSE06 single point with band energies (30 atoms, 32 k-points, bands at 3 k-points): 97 s on 16 vCPUs (AMD EPYC).", "Our DFT code, r²SCAN single point with band energies (30 atoms, 75 k-points, bands at 4 k-points): 42 s on 4 vCPUs (Intel Xeon Platinum 8488C).", "Our DFT code, r²SCAN DFPT Γ-point phonons, permittivity and Born charges with their ground state (30 atoms, 75 k-points, further k-points of its own for the field's response): 14 min on 4 vCPUs (Intel Xeon Platinum 8375C).", "pydefect, finite-size charge corrections, 19 runs: 2 to 4 s each on 4 vCPUs, summing to 50 s.", "Its runs, timed or not, include those on the perfect crystal, and the semilocal search for the defect's structures."]}}